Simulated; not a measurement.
{"formula": "BaSrMgSb2", "space_group": "Cmc2_1", "property": "Seebeck coefficient against doping and temperature", "of": {"carriers": "holes"}, "method": {"name": "Boltzmann equation at a constant relaxation time, on HSE06's bands with spin–orbit coupling, as our own script fitted them to its levels and r²SCAN's", "program": "The DFT code and BoltzTraP2 26.3.1", "known_error": "In our tests on 16 doped crystals with gaps under 1 eV in r²SCAN, it missed 66 measured coefficients by 20 μV/K in the median, and nine in ten by under 70. Our checks add no k-points between the lines that a note describes, so a value can occasionally be off by several times what they show, above all where many bands cross near an edge, as in a supercell."}, "notes": ["Each mass is that of one parabolic band with as many holes and the same conductivity or Seebeck coefficient. Those are of the holes alone, and count the undoped crystal's own among them.", "The values without an axis are for grains of all orientations side by side.", "While one sign of carrier conducts, the coefficient depends on how the relaxation time changes with energy, and not on its length. The second set of values has scattering in proportion to the density of states, which in doped crystals missed measurements by more, nearly always falling short, and sometimes had the wrong sign.", "Doping only moves the Fermi level in the static crystal's bands, which is crude at 10²¹ per cm³. Phonon drag and polarons are left out, and whether the crystal can be so doped or so heated isn't calculated.", "The remaining notes are on the crystal's structure and ground state.", "Without spin–orbit coupling, a narrow gap in r²SCAN+rVV10 of a compound of Sb, Te, Hg or Tl can be too wide as well as too narrow.", "With spin–orbit coupling a gap in r²SCAN+rVV10 is usually too narrow, so it needn't be nearer the real one than the gap without."], "caution": "Some of these results are doubtful; see the notes after them.", "structure": {"cell": {"a": 4.859, "b": 18.619, "c": 7.819}, "sites": [["Ba", "4a", 0, 0.2013, 0], ["Sr", "4a", 0, 0.0248, 0.3027], ["Mg", "4a", 0, 0.4072, 0.1441], ["Sb", "4a", 0, 0.1652, 0.5544], ["Sb", "4a", 0, 0.4401, 0.5157]], "relaxed_in": "r²SCAN+rVV10", "starting_structure": "a calculated one, made by putting other elements into a structure from the Materials Project or the Crystallography Open Database and relaxing it with the learned potential PET-OMat"}, "values": {"net_doping_per_cm3": [1e+18, 1e+19, 1e+20, 1e+21], "seebeck_coefficient_microvolt_per_K": {"300 K": [378, 194, 81, 24], "600 K": [498, 306, 149, 46], "900 K": [509, 377, 200, 67]}, "seebeck_coefficient_with_scattering_by_density_of_states_microvolt_per_K": {"300 K": [318, 133, 20, 5], "600 K": [412, 219, 65, 8], "900 K": [388, 281, 109, 13]}, "seebeck_coefficient_by_axis_microvolt_per_K": {"a": {"300 K": [394, 209, 96, 24], "600 K": [521, 329, 166, 50], "900 K": [454, 397, 216, 76]}, "b": {"300 K": [391, 205, 89, 26], "600 K": [511, 318, 154, 51], "900 K": [532, 385, 205, 74]}, "c": {"300 K": [369, 184, 70, 22], "600 K": [483, 291, 137, 39], "900 K": [536, 362, 188, 55]}}, "conductivity_over_relaxation_time_1e18_per_ohm_m_s": {"300 K": [0.071, 0.68, 5.3, 31], "600 K": [0.058, 0.57, 4.9, 30], "900 K": [0.052, 0.48, 4.4, 28]}, "conductivity_over_relaxation_time_by_axis_1e18_per_ohm_m_s": {"a": {"300 K": [0.05, 0.5, 4.8, 34], "600 K": [0.048, 0.48, 4.6, 33], "900 K": [0.051, 0.45, 4.3, 32]}, "b": {"300 K": [0.034, 0.34, 3.0, 18], "600 K": [0.031, 0.31, 2.8, 18], "900 K": [0.029, 0.27, 2.5, 17]}, "c": {"300 K": [0.13, 1.2, 8.0, 42], "600 K": [0.095, 0.92, 7.2, 40], "900 K": [0.077, 0.73, 6.3, 37]}}, "undoped_seebeck_coefficient_microvolt_per_K": {"600 K": -180, "900 K": -154}, "undoped_seebeck_coefficient_with_scattering_by_density_of_states_microvolt_per_K": {"600 K": -303, "900 K": -281}, "undoped_seebeck_coefficient_by_axis_microvolt_per_K": {"a": {"600 K": -533, "900 K": -383}, "b": {"600 K": -70, "900 K": -58}, "c": {"600 K": 377, "900 K": 240}}, "undoped_conductivity_over_relaxation_time_1e18_per_ohm_m_s": {"600 K": 0.00074, "900 K": 0.022}, "undoped_conductivity_over_relaxation_time_by_axis_1e18_per_ohm_m_s": {"a": {"600 K": 0.0012, "900 K": 0.038}, "b": {"600 K": 0.00034, "900 K": 0.011}, "c": {"600 K": 0.00069, "900 K": 0.019}}, "undoped_carriers_of_each_sign_per_cm3": {"600 K": 5000000000000000.0, "900 K": 1.7e+17}, "fermi_level_below_the_valence_band_top_eV": {"300 K": [-0.05, 0.02, 0.15, 0.43], "600 K": [-0.17, -0.04, 0.12, 0.42], "900 K": [-0.31, -0.13, 0.07, 0.4]}, "conductivity_mass_in_electron_masses": {"300 K": [0.4, 0.42, 0.53, 0.9], "600 K": [0.49, 0.5, 0.58, 0.93], "900 K": [0.58, 0.59, 0.64, 0.99]}, "seebeck_mass_in_electron_masses": {"300 K": [0.41, 0.42, 0.61, 0.78], "600 K": [0.52, 0.54, 0.65, 0.77], "900 K": [0.62, 0.63, 0.69, 0.76]}, "highest_power_factor_over_relaxation_time_1e10_W_per_m_K2_s": {"300 K": 3.9, "600 K": 12, "900 K": 20}, "doping_at_that_power_factor_per_cm3": {"300 K": 2e+20, "600 K": 2e+20, "900 K": 3e+20}, "seebeck_coefficient_at_that_power_factor_microvolt_per_K": {"300 K": 66, "600 K": 114, "900 K": 141}, "with_a_coefficient_of_at_least_100_microvolt_per_K": {"highest_power_factor_over_relaxation_time_1e10_W_per_m_K2_s": {"300 K": 3.1}, "doping_at_that_power_factor_per_cm3": {"300 K": 5e+19}, "seebeck_coefficient_at_that_power_factor_microvolt_per_K": {"300 K": 101}}, "gap_of_these_bands_eV": 0.86}, "ground_state": {"method": "r²SCAN+rVV10", "program": "dft", "energy_above_hull_meV_per_atom": 0, "magnetic_order": "none"}, "notes_on_the_results": {"notes": ["The bands are r²SCAN's, corrected by a fit to HSE06's own levels at 42 k-points. Near the edges the fit misses a point that is left out of it by about 2 meV, on average.", "The bands have a gap of 0.86 eV, against a gap of 0.73 eV in r²SCAN with spin–orbit coupling.", "Within 0.3 eV of their top, the valence bands have maxima at Γ (one valley) and at Γ (one valley, 0.14 eV lower).", "The sums count the calculated bands' states within 1.2 eV of the band edges, with BoltzTraP2's limit on the Fermi function's argument (fd._FD_XMAX) set to 60. For the second set, our script finds the mean squared velocity at each energy in bins of 0.005 meV, on up to eight randomly shifted k-meshes.", "BoltzTraP2 interpolated the bands from 396 k-points that symmetry leaves distinct, and misses further points near the edges by about 1 meV. The crystal's lattice planes lie up to 9.3 Å apart, so each k-point near a band edge was put on a line of 16 across the zone, at right angles to those planes. As a check, the sums were repeated with lines of half as many, and with a Fourier series that is smoother from one line to the next, each time with other random shifts. That changes the given tables of Seebeck coefficients and conductivities by 4% or less, with a coefficient's size taken as at least 86 μV/K and at most 500.", "The undoped crystal's own electrons and holes change the coefficient by 10 μV/K or more up to 10¹⁸ per cm³ at 900 K, and the second set's often at heavier doping and lower temperature too. Those values hang on the gap, and on giving electrons and holes the same relaxation time.", "The undoped values hang on the gap, and the coefficient above all on the assumption that electrons and holes have the same relaxation time. At 600 K they hold only for a perfect crystal, since a real one's defects can outnumber so few carriers. At 300 K so few carriers cross the gap that they aren't given.", "The highest power factor is sought among the dopings of 10¹⁷ to 10²¹ per cm³ that give the coefficient the carriers' own sign, and leave the Fermi level within 0.5 eV of the gap. At 300 K its coefficient is under 100 μV/K in size, so the carriers' own conduction of heat would leave a poor thermoelectric."]}, "run_times": {"this_property": ["r²SCAN single point, 2 runs (10 atoms): 13 s (36 k-points) and 25 s (144 k-points) on 4 vCPUs (AMD EPYC).", "r²SCAN single point with band energies (10 atoms, 80 k-points, bands at 102 k-points): 17 s on 16 vCPUs (AMD EPYC).", "r²SCAN single point with band energies, 2 runs (10 atoms, 80 k-points): 25 s (bands at 7 k-points) and 30 s (bands at 23 k-points) on 4 vCPUs (AMD EPYC).", "r²SCAN+SOC single point with band energies, 5 runs (10 atoms, 48 k-points): from 22 s (bands at 12 k-points) to 66 s (bands at 84 k-points) on 16 vCPUs (AMD EPYC), summing to 3.1 min.", "Gaussian-process model of a hybrid's correction to the bands, 3 runs: 1 to 2 s each on 4 vCPUs (Intel Xeon), summing to 4 s.", "HSE06+SOC single point with band energies, 4 runs (10 atoms, 36 k-points, light settings): from 2.0 min (bands at 6 k-points) to 2.4 min (bands at 9 k-points) on 32 vCPUs (AMD EPYC), summing to 8.7 min.", "r²SCAN+SOC single point with band energies, 3 runs (10 atoms, 48 k-points, bands at 86 k-points): 2.8 to 3.6 min each on 16 vCPUs (Intel Xeon), summing to 9.4 min.", "BoltzTraP2, band interpolation and Boltzmann transport, 3 runs (10 atoms, 16 bands): from 27 s to 53 s (both of those: 396 irreducible k-points) on 4 vCPUs (Intel Xeon), summing to 2.0 min.", "BoltzTraP2, band interpolation and search for valleys (10 atoms, 16 bands, 144 irreducible k-points): 12 s on 4 vCPUs (Intel Xeon).", "Together these used 8.3 vCPU-hours."]}}